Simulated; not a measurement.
{"formula": "Cu2Ag5Au5", "space_group": "C2/m", "property": "plasma frequency and Fermi velocity", "method": {"name": "r²SCAN", "program": "The DFT code and BoltzTraP2 26.3.1", "known_error": "In our tests on 28 metals, its plasma frequencies missed the measured ones by 13% in the median and were mostly too high, most of all in the magnets Fe and FeSn, at 1.7 and 2.6 times the measured."}, "notes": ["BoltzTraP2 interpolated the bands from 16779 irreducible k-points. The sums over the Fermi surface are at 300 K, without spin–orbit coupling. The plasma frequency is Drude's, unscreened. All electrons are taken to have one mean free path λ, which isn't calculated. Correlations that make electrons heavier are left out."], "structure": {"cell": {"a": 12.05, "b": 4.073, "c": 8.987, "beta": 116.26}, "sites": [["Cu", "4i", 0.4156, 0, 0.7514], ["Ag", "2a", 0, 0, 0], ["Ag", "4i", 0.0787, 0, 0.7489], ["Ag", "4i", 0.1679, 0, 0.4996], ["Au", "2d", 0, 0.5, 0.5], ["Au", "4i", 0.2443, 0, 0.2495], ["Au", "4i", 0.3398, 0, 0.0027]], "relaxed_in": "r²SCAN", "starting_structure": "a calculated one from the Alexandria database"}, "values": {"plasma_frequency_eV": 7.26, "rms_fermi_velocity_1e5_m_per_s": 11.3, "resistivity_times_mean_free_path_1e-16_ohm_m2": 11.0, "lowest_plasma_frequency_eV": 6.93, "highest_plasma_frequency_eV": 7.65, "resistivity_times_mean_free_path_along_best_axis_1e-16_ohm_m2": 10.1, "resistivity_times_mean_free_path_along_worst_axis_1e-16_ohm_m2": 11.7}, "ground_state": {"method": "r²SCAN", "program": "dft", "energy_above_hull_meV_per_atom": 51, "magnetic_order": "none"}, "notes_on_the_results": {"notes": ["The plasma frequency is 7.65 eV at 6° from c, 7.18 along b and 6.93 at 6° from the normal to the bc plane, with a root mean square of 7.26. On their own k-mesh, these sums have 0.26 states per eV and atom at the Fermi level.", "The resistivity times λ is 10.1 × 10⁻¹⁶ Ω m² at 6° from c, 11.1 along b and 11.7 at 6° from the normal to the bc plane, with a harmonic mean of 11.0."]}, "run_times": {"this_property": ["r²SCAN single point with band energies, 45 runs (12 atoms, 240 k-points): from 17 s to 88 s (both of those: bands at 699 k-points) on 16 vCPUs, summing to 35 min.", "BoltzTraP2, band interpolation and Boltzmann transport, 4 runs (12 atoms): from 18 s (7 bands, 125 irreducible k-points) to 38 s (6 bands, 2,093 irreducible k-points) on 4 vCPUs (AMD EPYC), summing to 94 s.", "BoltzTraP2, band interpolation and Boltzmann transport, 2 runs (12 atoms): 99 s (7 bands, 5,931 irreducible k-points) and 17 min (6 bands, 16,779 irreducible k-points) on 32 vCPUs.", "Together these used 20 vCPU-hours."]}}